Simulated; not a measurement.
{"formula": "Y6Ge2SiTe3", "space_group": "C2/m", "property": "Bader charges", "method": {"name": "r²SCAN+rVV10, with Bader's analysis of the density", "program": "our DFT code", "known_error": "In our tests on over 100 crystals, our DFT code's and VASP's mean charges of an element differed by 0.01 e in the median, and by about 0.3 e at most, in perchlorates, where our DFT code's match a calculation with all the electrons."}, "notes": ["A Bader charge is not an oxidation state: in a salt it's usually smaller, and in an alloy it also counts how the atoms share the space.", "Our own script averages the atoms' charges, and gives any maximum of the density on a bond between two like atoms of a non-metal or metalloid to those atoms.", "Electrons between the atoms, as in an electride, count as an atom's unless the density has a maximum there.", "The values leave out spin–orbit coupling."], "structure": {"cell": {"a": 18.691, "b": 4.225, "c": 8.598, "beta": 104.69}, "sites": [["Y", "4i", 0.1594, 0, 0.1], ["Y", "4i", 0.1734, 0, 0.5662], ["Y", "4i", 0.4933, 0, 0.7677], ["Ge", "4i", 0.3334, 0, 0.6668], ["Si", "2a", 0, 0, 0], ["Te", "2c", 0, 0, 0.5], ["Te", "4i", 0.3332, 0, 0.1667]], "relaxed_in": "r²SCAN+rVV10", "starting_structure": "a calculated one from the Alexandria database"}, "values": {"mean_charges_e": {"Y": 1.73, "Ge": -2.08, "Si": -2.1, "Te": -1.39}, "mean_basin_volumes_Å3": {"Y": 16.6, "Ge": 35.7, "Si": 35.6, "Te": 40.7}}, "ground_state": {"method": "r²SCAN+rVV10", "program": "our DFT code", "energy_above_hull_meV_per_atom": 6, "magnetic_order": "none"}, "run_times": {"this_property": ["Our DFT code, r²SCAN+rVV10 single point with Bader charges (12 atoms, 288 k-points): 21 s on 16 vCPUs (AMD EPYC)."]}}